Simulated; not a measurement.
{"step": "H2O2* → OOH* + H*", "face": "W(110)", "about": "Part of a network of reactions for the thermal atomic layer deposition of W on itself. The slab was cut from the crystal at rev-vdW-DF2's lattice (a = 3.172 Å), and is 6.7 Å thick, with its lowest 50% of atoms held. In rev-vdW-DF2's tests of this slab with Cl, CO and an adatom, a finer k-mesh than the energies' moved an energy of adsorption by up to 0.04 eV (2.1%), a wider cell (where the site was the same) by 0.010 eV (0.5%), and more held layers by 0.02 eV (0.8%), where the percentages are of those energies' mean size.", "method": "Plane-wave PAW DFT in our DFT code. rev-vdW-DF2 made the structures and vibrations, from starts that learned potentials proposed, and r²SCAN+rVV10, optB88-vdW and RPBE are single points on those structures. optB88-vdW is close kin to rev-vdW-DF2, so their agreement shows little, and RPBE has no dispersion, so it binds large fragments too weakly. A star marks what is adsorbed. Each fragment is alone in its cell on a clean face, where a film that grows is crowded and rough. Energies are electronic, with no zero-point energy unless they say so. The slab is W64, with its lowest 32 atoms held, in a cell of 1.14 nm² by 22.5 Å, with a dipole correction. Its k-mesh is 3×3 for structures and 3×3 for energies, which are extrapolated from a Gaussian smearing of 0.2 eV. Each energy had a search for lower electronic states. rev-vdW-DF2's also tested for a magnet, and the other methods have spin only where it found one. Wavenumbers are with the slab held still, so by the reduced mass the stretch of a bond to one of its atoms is too low, by up to about half where that atom is much the lighter. Reactants and products are each at their lowest found, and apart, from runs that aren't among those timed here. Free molecules and solids were relaxed in rev-vdW-DF2 too, in cells and meshes of their own, and each method has one cutoff for them and the slab. Atoms count as bonded within 1.22 times the sum of their covalent radii plus 0.1 Å, and hollows of different stacking aren't told apart.", "search": "The learned potential PET-MAD began 36 scans and 80 guesses with the bonds half made, and refined the lowest. Another learned potential climbed from 32 copies of the lowest tops. DFT tried 4 of the lowest paths, and a lower one may exist. Moves between sites and conformers are taken to be faster than the step. One calculator jumped between all these structures, which is the likely cause of any warning on its trajectory's energy.", "known_errors": ["Against 15 barriers of small molecules on Ru, Rh, Ir and NiAl, derived from measurements (three are those of functionals that match molecular beams, one of them RPBE), the mean absolute error was 0.41 eV (46% of the mean size) in rev-vdW-DF2, 0.50 (55%) in r²SCAN+rVV10, 0.35 (39%) in optB88-vdW and 0.16 (18%) in RPBE. On average rev-vdW-DF2 put the 7 from the gas 0.56 eV (77%) too low, the 5 splittings on the surface 0.29 eV (31%) too low and the 3 recombinations 0.28 eV (22%) too high. In rev-vdW-DF2, 29 differences between them of over 0.2 eV (0.87 on average) were 58% off, and 86% had the right sign. So rev-vdW-DF2 missed our pass mark (0.2 eV and 25%, with differences under 50% off and 85% right in sign). RPBE met it. Trends between faces are barely tested. No measured case had a halogen, a precursor or a large ligand, or was on Mo or a silicide.", "A random 162 steps were searched again on PET-MAD alone, about three times as hard and from another seed. In rev-vdW-DF2 its top was over 0.1 eV lower (about 14% of a typical barrier) in 24, and that much higher in 11. Only 10 of the lower ones were converged saddles that lead to the products, and those were at most 0.5 eV lower.", "As a test of the program alone, VASP made r²SCAN+rVV10 single points on the same structures for 1099 steps of smaller fragments without spin. Its barriers differed from our DFT code's by a mean 0.004 eV (0.6% of their mean size), and by at most 0.03."], "outcome": "On the lowest proposed path DFT couldn't converge this step's saddle, so the barrier is only an estimate, which may be too high or too low. The top is no stationary point: DFT relaxed it with its reacting coordinates held where PET-MAD's path was highest, and with springs on any other bond within the adsorbate that was about to part. ", "in_rev-vdW-DF2": {"apart": {"H*": "H to 3 W", "OOH*": "O to 1 W"}, "at_the_top": {"bonds_to_the_slab_Å": {"O1–W(s)": [2.01], "O3–W(s)": [1.99], "H4–W(s)": [2.14]}, "own_bonds_Å": {"O1–H2": 0.98, "O3–H4": 1.17}, "bader_charge_e": -0.76, "bader_charges_e": {"O1": -0.88, "H2": 0.56, "O3": -0.76, "H4": 0.32}, "work_function_eV": {"clean": 5.02, "with_it": 4.84}, "d_band_centre_of_the_bonded_atoms_when_clean_eV": 0.0, "largest_move_of_a_slab_atom_Å": 0.17, "wavenumbers_cm-1": "970i 257i 188i 131 214 365 473 634 698 785 1432 3544", "structure_Å": "O1 0.00 0.00 2.07; H2 -0.51 -0.57 2.69; O3 -0.71 1.49 2.05; H4 -1.84 1.32 1.79; W(s) 0.26 -0.57 0.16; W(s) -0.71 2.11 0.16"}}, "notes": ["H2O2* has no energy, as it relaxed to 2 OH*.", "No barrier was sought between the gas and its adsorbed state."], "run_times": ["a search for a fragment's poses with the learned potential PET-MAD (68 atoms): 244 s on 16 vCPUs (AMD EPYC).", "a search for a step's saddles with the learned potential PET-MAD (68 atoms): 2,723 s on 16 vCPUs (Intel Xeon).", "rev-vdW-DF2 search for a saddle and its ends in our DFT code, with the learned potential PET-MAD choosing the steps, 2 runs (68 atoms): 247 to 4,466 s each on 16 vCPUs (AMD EPYC).", "rev-vdW-DF2 relaxation of a slab in our DFT code (64 atoms): 78 s on 16 vCPUs (Intel Xeon).", "rev-vdW-DF2 single point on a slab in our DFT code, with a search for lower electronic states, 3 runs (64 to 68 atoms): 35 to 337 s each on 16 vCPUs (AMD EPYC).", "r²SCAN+rVV10 single point on a slab in our DFT code, with a search for lower electronic states, 2 runs (64 to 68 atoms): 196 to 237 s each on 16 vCPUs (Intel Xeon).", "optB88-vdW single point on a slab in our DFT code, with a search for lower electronic states, 2 runs (64 to 68 atoms): 75 to 155 s each on 16 vCPUs (AMD EPYC, Intel Xeon).", "RPBE single point on a slab in our DFT code, with a search for lower electronic states, 2 runs (64 to 68 atoms): 36 to 122 s each on 16 vCPUs (AMD EPYC, Intel Xeon).", "searches for saddles and their ends with a learned potential, and not DFT (68 atoms): 42 s on one shared H100.", "rev-vdW-DF2 force constants of an adsorbate by finite differences in our DFT code (68 atoms): 554 s on 16 vCPUs (AMD EPYC)."]}